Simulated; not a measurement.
{"formula": "GdAu2", "space_group": "I4/mmm", "property": "magnetic ground state among collinear orders", "method": {"name": "r²SCAN", "program": "dft", "known_error": "On compounds whose moments are Gd's in our tests, it told rightly whether a magnet has a net moment or is an antiferromagnet in 74 of 88, and gave a net moment to 14 of the 68 antiferromagnets. Its competing phases and elements may have used one too. Put on one zero, their energies agreed within 0.13 meV per atom in nine of ten, but about one magnetic run in fifty ended in another state."}, "notes": ["The moments are spins alone, and a site's is that within a sphere whose radius is about 0.4 of its atom's shortest bond.", "The values with spin–orbit coupling rest on a further run, with no atom moved and the spins started along c. All the others leave it out.", "r²SCAN can choose the wrong magnetic order in a metal."], "caution": "Some of these results are doubtful; see the notes after them.", "structure": {"cell": {"a": 3.763, "c": 9.075}, "sites": [["Gd", "2a", 0, 0, 0], ["Au", "4e", 0, 0, 0.3343]], "relaxed_in": "r²SCAN", "starting_structure": "a calculated one from the Materials Project"}, "values": {"magnetic_order": "antiferromagnetic", "kind_of_order_is_decided_in_this_method": true, "net_moment_μB_per_formula_unit": 0.0, "site_moments_μB": {"Gd": [7.09, -7.09]}, "with_spin_orbit": {"sizes_of_spin_moments_μB": {"Gd": 7.06}}, "without_it_on_the_same_k_points": {"sizes_of_spin_moments_μB": {"Gd": 7.09}}, "list_of_orders": [{"order": "the ground state's order (spins opposed in all of the Gd–Gd pairs at 3.76 Å and half at 5.27 Å)", "energy_meV_per_magnetic_atom": -12.7}, {"order": "parallel spins", "energy_meV_per_magnetic_atom": 0}, {"order": "spins opposed in none of the Gd–Gd pairs at 3.76 Å and all at 5.27 Å", "energy_meV_per_magnetic_atom": 1.5}, {"order": "spins opposed in half of the Gd–Gd pairs at 3.76 Å and half at 5.27 Å", "energy_meV_per_magnetic_atom": 6.8}]}, "measured": ["The measured magnetic order is antiferromagnetic, k = (5/6, 1/2, 1/2), by neutron diffraction, at low temperature (quoted by Devishvili, thesis, 2010).", "A real order can be non-collinear, or repeat over a longer distance than any of the few arrangements that are calculated."], "ground_state": {"method": "r²SCAN", "program": "dft", "energy_above_hull_meV_per_atom": 0}, "notes_on_the_results": {"notes": ["By their coarse meshes of k-points, the list's energies can be several meV off.", "Learned potentials relaxed some other structures of this formula and put them higher, and DFT didn't calculate them, so one may still be lower.", "Spins are opposed in all of the Gd–Gd pairs at 3.76 Å and in half at 5.26 Å. The spins form alternating (110) layers, 2.7 Å apart.", "This is the lowest state found from four collinear starts. The list's distances and energies, per Gd, are from rougher runs with fewer k-points, on the structure relaxed from parallel spins. With the two compared states relaxed and with the full k-points, this state lies 8.2 meV per Gd below parallel spins."]}}